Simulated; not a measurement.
{"formula": "Ba2GaTaO6", "space_group": "Fm-3m", "property": "relaxed structure and formation energy", "method": {"name": "r²SCAN", "program": "dft", "known_error": "On oxides and halides in our tests, it missed measured formation enthalpies by 0.07 eV per atom and volumes by 1% on average. Its competing phases and elements may have used any of our builds. Put on one zero, their energies agreed within 0.13 meV per atom in nine of ten, but about one magnetic run in fifty ended in another state."}, "notes": ["A learned potential took the relaxation's first steps, and DFT finished it. No distortion of lower symmetry was looked for, except any that an order of spins or orbitals brings, so the crystal may be unstable against one.", "The values with spin–orbit coupling rest on a further run, with no atom moved. All the others leave it out.", "The hull is built from a list of measured and predicted phases of these elements, in the same method. Most of those were relaxed by a learned potential and then loosely by DFT, which in a few left the potential's cell as it was.", "In our tests the cohesive energies of 22 transition metals missed by 0.4 eV per atom on average, and a compound carries its elements' errors in proportion.", "The formation energy is relative to bcc Ba, α-Ga, bcc Ta and O₂ molecules.", "Our list of phases has no other structure of this formula, so none was compared.", "In a wide-gap oxide of Ti, V, Nb, Ta, Mo or W, the gap in r²SCAN is typically 0 to 15% below the measured edge of absorption, by our tests.", "With spin–orbit coupling a gap in r²SCAN is usually too narrow, so it needn't be nearer the real one than the gap without."], "values": {"formation_energy_eV_per_atom": -3.014, "energy_above_hull_meV_per_atom": 0, "cohesive_energy_eV_per_atom": 6.2, "band_gap_eV": 4.46, "gap_is_direct": true, "least_direct_gap_eV": 4.46, "density_g_per_cm3": 7.88, "volume_Å3_per_atom": 13.1, "magnetic_order": "none", "formation_energy_with_spin_orbit_eV_per_atom": -3.012, "band_gap_with_spin_orbit_eV": 4.35, "least_direct_gap_with_spin_orbit_eV": 4.35, "dimensions_of_bonding": 3, "is_polar": false, "nearest_neighbours_Å": {"Ta–O": 2.0, "Ga–O": 2.03, "Ba–O": 2.85}, "neighbours": {"Ba": "12 O at 2.85 Å [BaO₁₂ cuboctahedron]", "Ga": "6 O at 2.03 Å [GaO₆ octahedron]", "Ta": "6 O at 2.00 Å [TaO₆ octahedron]", "O": "1 Ta at 2.00 Å, 1 Ga at 2.03 Å (Ta–O–Ga 180°) and 4 Ba at 2.85 Å"}, "shortest_distances_of_other_pairs_Å": {"Ba–Ga": 3.49, "Ba–Ta": 3.49}, "lowest_mixture_of_other_formulas": [{"formula": "Ba5Ta4O15", "space_group": "P-3m1", "share_of_atoms": 0.6, "formation_energy_eV_per_atom": -3.315, "structure_is_from": "the Materials Project"}, {"formula": "Ba3Ga4O9", "space_group": "P-1", "share_of_atoms": 0.4, "formation_energy_eV_per_atom": -2.528, "structure_is_from": "the Materials Project"}], "energy_above_that_mixture_meV_per_atom": -13}, "structure": {"cell": {"a": 8.062}, "sites": [["Ba", "8c", 0.25, 0.25, 0.25], ["Ga", "4a", 0, 0, 0], ["Ta", "4b", 0.5, 0.5, 0.5], ["O", "24e", 0.2518, 0, 0]], "relaxed_in": "r²SCAN", "before_relaxation": {"source": "a calculated one from the Alexandria database", "space_group": "Fm-3m", "cell": {"a": 8.159}, "sites": [["Ba", "8c", 0.25, 0.25, 0.25], ["Ga", "4a", 0, 0, 0], ["Ta", "4b", 0.5, 0.5, 0.5], ["O", "24e", 0.2525, 0, 0]]}}, "notes_on_the_results": {"notes": ["Through its 12 O, Ba shares faces with 6 Ba, 4 Ga and 4 Ta, and corners with 12 Ba. Through its 6 O, Ga shares faces with 8 Ba, and corners with 6 Ta. Through its 6 O, Ta shares faces with 8 Ba, and corners with 6 Ga.", "The relaxed crystal is itself among the listed phases, one from Alexandria.", "No moments survive from a start with parallel spins.", "The band gap is direct, at Γ."]}, "run_times": {"relaxation_and_ground_state": ["The learned potential PET-MAD, first guess at the structure, which DFT may not use (10 atoms): 16 s on 4 vCPUs (Intel Xeon).", "r²SCAN single point, 3 runs (10 atoms): from 5 s (4×4×4 k-mesh) to 9 s (4×4×4 k-mesh, spin-polarised) on 4 vCPUs (AMD EPYC), summing to 21 s.", "r²SCAN relaxation (10 atoms, 4×4×4 k-mesh, 4 steps): 8 s on 4 vCPUs (AMD EPYC).", "r²SCAN single point with band energies, 2 runs (10 atoms, 4×4×4 k-mesh): 5 s (bands at 2 k-points) and 11 s (bands at 32 k-points) on 4 vCPUs (AMD EPYC).", "r²SCAN+SOC single point with band energies (10 atoms, 4×4×4 k-mesh, bands at 5 k-points): 12 s on 4 vCPUs (AMD EPYC).", "r²SCAN+SOC single point with band energies (10 atoms, 4×4×4 k-mesh, with a search for the band edges over many further k-points): 6 s on 16 vCPUs (AMD EPYC).", "Together these used 6.5 vCPU-minutes."]}}